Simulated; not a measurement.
{"formula": "TiMnCo2Pt2Al2", "space_group": "P-4m2", "property": "orbital make-up of the electronic states", "method": {"name": "r²SCAN, with Löwdin's projections of the states", "program": "our DFT code", "known_error": "In our tests on 61 crystals, our DFT code and VASP agreed within 0.05 eV on a centre and 1 point on a share nine times in ten, but another choice of orbitals often changes a share by 10 to 60% of itself, and typically moves a centre by 0.1 eV, or by 0.3 for an early metal's d and 0.7 for a metal's p."}, "notes": ["Our DFT code projects the states on free atoms' orbitals, made orthogonal by Löwdin's method, and our own script averages over energy, so counts and shares are approximate.", "A shell's centre is the mean energy of the middle 80% of its filled states, over all its element's atoms, and its marks are the means around their 10% and 90% points. Its count includes its share of the bonds, so a formally empty shell has one too.", "Energies are from the Fermi level, and states are counted down to −12 eV, or −17 for Ti 3d and Al 3p. A shell may have gaps between its marks, so its centre is a mean and needn't be a level. Weight in a distant band can pull a mark far out, and the centre too.", "Densities of states are of both spins, and are converged to about 5%, except beside narrow peaks and in dips. Those at the Fermi level are averaged over about 0.1 eV, so beside a steep edge they take in its tail.", "The rest of the states lies in shells that aren't named, such as most elements' outer s, or in no orbital, as between the atoms. Most metals' empty p shells aren't projected on, so their neighbours' counts and shares take in part of that weight.", "These states are calculated without spin–orbit coupling, which would split Pt 5d.", "The remaining notes are on the crystal's structure and ground state.", "r²SCAN can give a metal moments that are too large, or that the real one lacks, and can choose the wrong order."], "structure": {"cell": {"a": 4.274, "c": 5.985}, "sites": [["Ti", "1a", 0, 0, 0], ["Mn", "1c", 0.5, 0.5, 0.5], ["Co", "2g", 0, 0.5, 0.2528], ["Pt", "2g", 0, 0.5, 0.7556], ["Al", "1b", 0.5, 0.5, 0], ["Al", "1d", 0, 0, 0.5]], "relaxed_in": "r²SCAN", "starting_structure": "a calculated one from the Open Quantum Materials Database"}, "values": {"filled_shells": {"Ti 3d": {"electrons_per_atom": 2.9, "centre_eV": -2.91, "lower_mark_eV": -6.0, "upper_mark_eV": -0.6}, "Mn 3d": {"electrons_per_atom": 5.6, "centre_eV": -2.97, "lower_mark_eV": -5.3, "upper_mark_eV": -1.3}, "Co 3d": {"electrons_per_atom": 7.9, "centre_eV": -2.35, "lower_mark_eV": -4.3, "upper_mark_eV": -1.2}, "Pt 5d": {"electrons_per_atom": 8.9, "centre_eV": -4.69, "lower_mark_eV": -6.1, "upper_mark_eV": -2.5}, "Al 3p": {"electrons_per_atom": 2.6, "centre_eV": -4.05, "lower_mark_eV": -7.1, "upper_mark_eV": -1.0}}, "states_at_the_fermi_level_per_eV_per_atom": 0.26, "mean_states_per_eV_per_atom_in_ranges_from_the_fermi_level": {"−1.5 to 0 eV": 0.56, "−0.3 to 0 eV": 0.28, "0 to 0.3 eV": 0.25, "0 to 1.5 eV": 0.64}, "shares_at_the_fermi_level_percent": {"Ti 3d": 29, "Al 3p": 21, "Co 3d": 13, "Pt 5d": 13, "Mn 3d": 8, "the rest": 16}, "states_at_the_fermi_level_per_eV_per_atom_of_its_element": {"Ti 3d": 0.61, "Mn 3d": 0.16, "Co 3d": 0.14, "Pt 5d": 0.13, "Al 3p": 0.22}}, "ground_state": {"method": "r²SCAN", "program": "our DFT code", "energy_above_hull_meV_per_atom": 0, "magnetic_order": "ferromagnetic"}, "notes_on_the_results": {"notes": ["Within 1.5 eV of the Fermi level the density of states, per eV and atom and averaged over about 0.1 eV, is highest (1.38) at the lower end of that range. Within 1.5 eV of the Fermi level it is lowest (0.18) at −0.50 eV."]}, "run_times": {"this_property": ["Our DFT code, r²SCAN single point with density of states (8 atoms, 384 k-points, 2,475-point k-mesh for the density of states, spin-polarised): 65 s on 16 vCPUs (Intel Xeon)."]}}